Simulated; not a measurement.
{"formula": "VCr6Mn2", "space_group": "C2/m", "property": "plasma frequency and Fermi velocity", "method": {"name": "r²SCAN", "program": "The DFT code and BoltzTraP2 26.3.1", "known_error": "In our tests on 28 metals, its plasma frequencies missed the measured ones by 13% in the median and were mostly too high, most of all in the magnets Fe and FeSn, at 1.7 and 2.6 times the measured."}, "notes": ["BoltzTraP2 interpolated the bands from 1301 irreducible k-points. The sums over the Fermi surface are at 300 K, without spin–orbit coupling. The plasma frequency is Drude's, unscreened. All electrons are taken to have one mean free path λ, which isn't calculated. Correlations that make electrons heavier are left out.", "These are the figures of the magnetic order that is given, and can change much with that order.", "The remaining notes are on the crystal's structure and ground state.", "r²SCAN puts the magnetic metals Cr, Fe and Co too low in energy beside many of their compounds, so one that has been made can seem unstable, most of all where that element is among its competing phases.", "r²SCAN can give a metal moments that are too large, or that the real one lacks, and can choose the wrong order.", "r²SCAN's large moments on Cr made several metals' volumes over 5% too large in our tests."], "structure": {"cell": {"a": 9.403, "b": 2.958, "c": 9.23, "beta": 112.69}, "sites": [["V", "2a", 0, 0, 0], ["Cr", "4i", 0.0027, 0, 0.6788], ["Cr", "4i", 0.3357, 0, 0.4574], ["Cr", "4i", 0.3352, 0, 0.1024], ["Mn", "4i", 0.3326, 0, 0.7699]], "relaxed_in": "r²SCAN", "starting_structure": "a calculated one from the Alexandria database"}, "values": {"plasma_frequency_eV": 2.24, "rms_fermi_velocity_1e5_m_per_s": 1.97, "resistivity_times_mean_free_path_1e-16_ohm_m2": 23.0, "lowest_plasma_frequency_eV": 1.61, "highest_plasma_frequency_eV": 2.53, "resistivity_times_mean_free_path_along_best_axis_1e-16_ohm_m2": 16.5, "resistivity_times_mean_free_path_along_worst_axis_1e-16_ohm_m2": 41.2}, "ground_state": {"method": "r²SCAN", "program": "dft", "energy_above_hull_meV_per_atom": 273, "magnetic_order": "antiferromagnetic"}, "notes_on_the_results": {"notes": ["The plasma frequency is 2.53 eV along b, 2.47 at 18° from the normal to the bc plane and 1.61 at 18° from c, with a root mean square of 2.24. On their own k-mesh, these sums have 0.66 states per eV and atom at the Fermi level.", "The resistivity times λ is 16.5 × 10⁻¹⁶ Ω m² along b, 21.9 at 8° from [101] and 41.2 at 9° from [10−1], with a harmonic mean of 23.0."]}, "run_times": {"this_property": ["r²SCAN single point with band energies, 6 runs (9 atoms, 864 k-points, spin-polarised): from 48 s (bands at 198 k-points) to 69 s (bands at 481 k-points) on 16 vCPUs, summing to 5.8 min.", "BoltzTraP2, band interpolation and Boltzmann transport, 3 runs (9 atoms, 10 bands): from 6 s (198 irreducible k-points) to 10 s (1,301 irreducible k-points) on 4 vCPUs (Intel Xeon), summing to 22 s.", "Together these used 95 vCPU-minutes."]}}